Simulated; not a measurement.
{"formula": "CdS", "space_group": "F-43m", "property": "relaxed structure and ground state", "method": {"name": "PBE0", "program": "dft", "in_general": "The crystal is relaxed with density functional theory in a plane-wave PAW code, using PBE0, a hybrid functional with a quarter of exact exchange, with spin. DFT starts from a learned potential's guess (PET-MAD or PET-OMat) where that lies near the starting structure, and from the starting structure too where the guess goes far. A few collinear magnetic orders are tried wherever a moment survives, and the relaxation keeps the starting symmetry unless such an order lowers it. All this is at 0 K, for perfectly ordered crystals, without zero-point energy, spin–orbit coupling, a Hubbard U or long-range dispersion forces. Here r²SCAN relaxes each crystal first and searches its magnetic orders. PBE0 then relaxes it again on a coarser k-mesh, and its energy is corrected to the usual mesh by the change that r²SCAN shows between the two. In HSE06, where we tested it, that leaves an error of about 2 meV per atom in an insulator, and up to 20 in a metal. Where both functionals give a crystal no moments and a gap of over 0.15 eV, and r²SCAN shows that the coarser mesh displaces its structure, that is corrected in the same way."}, "values": {"volume_Å3_per_atom": 25.44, "density_g_per_cm3": 4.72, "formation_energy_eV_per_atom": -0.784, "band_gap_eV": 2.74, "least_direct_gap_eV": 2.74, "magnetic_order": "none"}, "structure": {"cell": {"a": 5.882}, "sites": [["Cd", "4a", 0, 0, 0], ["S", "4c", 0.25, 0.25, 0.25]], "relaxed_in": "PBE0", "starting_structure": "a measured one from the Crystallography Open Database", "before_relaxation": {"space_group": "F-43m", "cell": {"a": 5.81}, "sites": [["Cd", "4a", 0, 0, 0], ["S", "4c", 0.25, 0.25, 0.25]]}}, "measured": ["Measured at an unlisted temperature: a = 5.810 Å (Angewandte Chemie (German Edition) 46, 538, 1933; COD 1011251). Cells that old were often given in kX units, and so may be 0.2% too short. The relaxed volume is 3.8% larger."], "notes_on_the_results": {"notes": ["Relaxed CdS: space group F-43m, 2 atoms in the primitive cell, 25.44 Å³ per atom, 4.72 g/cm³", "Neighbours: Cd has 4 S at 2.55 Å [CdS₄ tetrahedron]. S has 4 Cd at 2.55 Å.", "Formation energy: −0.784 eV per atom, from hcp Cd (space group P6_3/mmc) and orthorhombic S₈ (space group Fddd).", "Magnetism: no moments.", "r²SCAN had relaxed the crystal to 25.39 Å³ per atom.", "Band gap (PBE0): 2.74 eV, direct, at Γ. On this structure r²SCAN's gap is 1.54 eV, and direct."]}, "run_times": {"this_calculation": ["r²SCAN single point, 4 runs (2 atoms): from 2 s to 4 s (both of those: 9×9×9 k-mesh) on 4 vCPUs, summing to 11 s.", "r²SCAN relaxation (2 atoms, 6×6×6 k-mesh, 3 steps): 2 s on 4 vCPUs (AMD EPYC).", "PBE0 relaxation (2 atoms, 5×5×5 k-mesh, 3 steps): 8 s on 16 vCPUs (AMD EPYC).", "r²SCAN single point with band energies, 2 runs (2 atoms, 6×6×6 k-mesh): 2 s (bands at 2 k-points) and 3 s (bands at 45 k-points) on 4 vCPUs (Intel Xeon).", "PBE0 single point (2 atoms, 6×6×6 k-mesh): 4 s on 16 vCPUs (Intel Xeon).", "Together these used 4.4 vCPU-minutes."]}}